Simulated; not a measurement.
{"formula": "TlBi2O4Cl", "space_group": "P4/mmm", "property": "band gap", "method": {"name": "HSE06, without phonons or spin–orbit coupling, but for the values that name the coupling", "program": "dft", "known_error": "In our tests on ten halides of Tl or Pb, HSE06 without spin–orbit coupling missed the measured gap by 0.3 eV on average, either way."}, "notes": ["HSE06's band edges were sought on its k-mesh, at points where the ground state's bands lie at or near their edges, and where its own levels pointed to a narrower gap. So a place that symmetry doesn't fix is usually taken from those bands, and is only rough.", "The change that spin–orbit coupling makes to the gap is from HSE06 made self-consistent with it.", "Coordinates of k are in the reciprocal axes of the conventional cell."], "structure": {"cell": {"a": 3.861, "c": 9.026}, "sites": [["Tl", "1a", 0, 0, 0], ["Bi", "2h", 0.5, 0.5, 0.2772], ["Cl", "1b", 0, 0, 0.5], ["O", "4i", 0, 0.5, 0.1548]], "relaxed_in": "r²SCAN", "starting_structure": "a calculated one, made by putting other elements into a structure from the Materials Project or the Crystallography Open Database and relaxing it with the learned potential PET-OMat"}, "values": {"band_gap_eV": 2.35, "gap_type": "indirect", "valence_top_at": "R", "conduction_bottom_at": "Γ", "least_direct_gap_eV": 2.98, "least_direct_gap_at": "near k = (0.04, 0, 0)", "band_gap_with_spin_orbit_eV": 2.18, "least_direct_gap_with_spin_orbit_eV": 2.81}, "ground_state": {"method": "r²SCAN", "program": "dft", "energy_above_hull_meV_per_atom": 0, "band_gap_eV": 1.77, "band_gap_with_spin_orbit_eV": 1.64, "magnetic_order": "none"}, "run_times": {"this_property": ["HSE06 single point with band energies, 2 runs (8 atoms): 6 s (36 k-points, bands at 1 k-point) and 14 s (72 k-points, bands at 4 k-points) on 16 vCPUs (Intel Xeon).", "HSE06+SOC single point with band energies (8 atoms, 36 k-points, bands at 1 k-point): 19 s on 16 vCPUs (Intel Xeon).", "Together these used 10 vCPU-minutes."]}}